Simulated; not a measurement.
{"formula": "Tl2PdCl6", "space_group": "Fm-3m", "property": "refractive index and optical absorption", "method": {"name": "r²SCAN+rVV10 by independent particles, moved to HSE06's gap, without excitons, local fields, phonons or spin–orbit coupling", "program": "dft", "known_error": "In our tests on 54 crystals with direct gaps over 1.2 eV, it missed the refractive index measured below the gap by 3% on average, while Abbe numbers were about a quarter too high, and absorption near the edge was often only half the measured."}, "notes": ["If p, d or f levels of Tl form a band edge, spin–orbit coupling mixes them, which can brighten a weak or forbidden transition, though not one that parity forbids.", "The onsets share the error of HSE06's gap. We have no test on such crystals, and in our tests on nine compounds of Pd, Pt or Ir without moments, none an oxide, fluoride or chloride, HSE06 missed the measured gap by 0.3 eV on average, either way.", "In our tests on five halides of Tl or Pb, HSE06's gap with the coupling was 0.4 to 1.0 eV narrower than the measured one."], "caution": "Some of these results are doubtful; see the notes after them.", "structure": {"cell": {"a": 9.669}, "sites": [["Tl", "8c", 0.25, 0.25, 0.25], ["Pd", "4a", 0, 0, 0], ["Cl", "24e", 0.2403, 0, 0]], "relaxed_in": "r²SCAN+rVV10", "starting_structure": "a calculated one, made by putting other elements into a structure from the Materials Project or the Crystallography Open Database and relaxing it with the learned potential PET-OMat"}, "values": {"refractive_index_at_long_wavelengths": 2.31, "electronic_permittivity": 5.36, "refractive_index_at_589_nm": 2.57, "abbe_number": null, "onset_of_direct_absorption_at_1_per_μm_eV": 2.51, "onset_above_band_gap_eV": 0.8, "onset_of_direct_absorption_at_10_per_μm_eV": 2.73, "direct_absorption_at_589_nm_per_μm": 0.54, "efficiency_of_an_ideal_solar_cell_0.5_μm_thick_by_direct_absorption_percent": 14.9}, "ground_state": {"method": "r²SCAN+rVV10", "program": "dft", "energy_above_hull_meV_per_atom": 0, "magnetic_order": "none"}, "notes_on_the_results": {"notes": ["Every transition is moved up by 0.70 eV, which makes the least direct gap 1.71 eV, as in HSE06. That is also its band gap.", "The transition across r²SCAN+rVV10's least direct gap, at X, is weak: its Kane energy 2|p|²/m is 0.03 eV, as a mean over polarisations. The first transition at that point whose mean Kane energy is 1 eV or more lies 2.38 eV higher.", "Direct absorption that is under 1 per μm, but can still matter in a thick piece, begins at the least direct gap of 1.71 eV.", "Up to 9 eV, the mean ε₂, smoothed by 0.1 eV, has peaks of 5.6 at 3.3 eV, 4.7 at 4.6 eV, 4.1 at 5.3 eV and 6.5 at 6.8 eV.", "Light of 589 nm lies above the direct gap, so the index there is the real part of a complex one, which we haven't tested and which can change fast with the wavelength. The index rises by 0.4649 from 656 to 486 nm, for an Abbe number of 3.4, which doesn't count, since the crystal absorbs at or near those wavelengths.", "Sunlight (AM1.5G) offers 22.2 mA/cm² above the band gap of 1.71 eV, of which a film 500 nm thick on a mirror, with no reflection at its front, absorbs 11.6. With only the radiative loss of a perfect absorber with that gap, a film's efficiency would be 14.9%.", "The remaining notes are on the crystal's structure and ground state.", "In our tests on compounds of Rh, Ir, Pd, Pt or Au with oxygen or a halogen, so narrow a gap in r²SCAN+rVV10 was typically 45 to 65% narrower than HSE06's, which may itself be too wide."]}, "run_times": {"this_property": ["HSE06 single point with band energies (9 atoms, 4×4×4 k-mesh, bands at 1 k-point): 12 s on 16 vCPUs (Intel Xeon).", "r²SCAN+rVV10 single point with independent-particle optics (9 atoms, 4×4×4 k-mesh, 90 bands, k·p interpolation between the k-points): 36 s on 4 vCPUs (Intel Xeon).", "r²SCAN+rVV10 single point with independent-particle optics (9 atoms, 4×4×4 k-mesh, 1 k-point for the optics, 19 empty bands): 14 s on 4 vCPUs (Intel Xeon).", "Together these used 6.5 vCPU-minutes."]}}